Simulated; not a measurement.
{"formula": "La2AuO4", "space_group": "I4/mmm", "property": "electric field gradients and quadrupole couplings", "method": {"name": "r²SCAN", "program": "dft", "known_error": "These runs use's own PAW data, which differ from the ground state's."}, "notes": ["The gradients are for atoms at rest. Vzz is the tensor's principal value of largest size. A coupling is the size of eQVzz/h, for the isotope's tabulated quadrupole moment Q (Stone, IAEA, INDC(NDS)-0833, 2021). A site's number counts its element's sites in the structure's order.", "Spin–orbit coupling is left out, which can move the gradients at and beside Au. In our tests it moved some heavy elements' by next to nothing, and Bi's in Bi₂Se₃ by over half."], "caution": "Some of these results are doubtful; see the notes after them.", "values": {"sites": {"La": {"Vzz_1e21_V_per_m2": 5.81, "asymmetry": 0.0, "isotope": "139La", "quadrupole_coupling_size_MHz": 28.9, "highest_NQR_line_MHz": 6.2}, "Au": {"Vzz_1e21_V_per_m2": 33.0, "asymmetry": 0.0, "Vzz_axis": "along c", "isotope": "197Au", "quadrupole_coupling_size_MHz": 436, "highest_NQR_line_MHz": 218}, "O1": {"Vzz_1e21_V_per_m2": 17.1, "asymmetry": 0.01, "isotope": "17O", "quadrupole_coupling_size_MHz": 10.6, "highest_NQR_line_MHz": 3.17}, "O2": {"Vzz_1e21_V_per_m2": 0.03}}}, "structure": {"cell": {"a": 4.173, "c": 12.402}, "sites": [["La", "4e", 0, 0, 0.3476], ["Au", "2a", 0, 0, 0], ["O", "4c", 0, 0.5, 0], ["O", "4d", 0, 0.5, 0.25]], "relaxed_in": "r²SCAN", "starting_structure": "a calculated one from the Alexandria database"}, "ground_state": {"method": "r²SCAN", "program": "dft", "energy_above_hull_meV_per_atom": 93, "magnetic_order": "none"}, "notes_on_the_results": {"notes": ["By Löwdin's projections in the DFT code, Au's d orbitals hold 9.28 electrons, and dxy + dx²−y² − (dxz + dyz)/2 − dz² is −0.33, with z along the axis of Vzz. These counts move charge from anions to cations, so they compare only between sites with like neighbours, and to about 0.03 electron. A positive imbalance makes Vzz more positive, but uneven p orbitals, which aren't counted, often outweigh it.", "The gradient at Au is less sure than the known error says. Those of linear gold(I) were 11 to 38% too small, and those of square-planar gold(III) up to 1.9 mm/s off, most of all where the measured one is near zero.", "At La, O1 and O2, a coarser mesh of k-points may change the gradient by up to a quarter, or by 0.04 × 10²¹ V/m² where it is small.", "At O2 the asymmetry comes out as 0.00, and 17O's coupling and highest NQR line as 0.018 and 0.005 MHz. Only Vzz is given as a value, and it shows only that the gradient is near zero, since in a metal so small a one may be mostly the k-mesh's noise."]}, "run_times": {"this_property": ["r²SCAN single point with electric field gradients (7 atoms, 4,000 k-points): 21 s on 4 vCPUs (Intel Xeon).", "r²SCAN single point with electric field gradients on a coarser k-mesh as a check (7 atoms, 1,728 k-points): 25 s on 4 vCPUs (Intel Xeon).", "r²SCAN single point (7 atoms, 800 k-points): 12 s on 4 vCPUs (Intel Xeon).", "Together these used 3.9 vCPU-minutes."]}}